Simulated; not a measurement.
{"formula": "Ba2ZrTiO6", "space_group": "Fm-3m", "property": "point defect", "of": {"defect": "N on O's site"}, "method": {"name": "r²SCAN supercell at one k-point, searched from several starting structures in PBEsol, relaxed in VASP, given its energies by single points in our DFT code, corrected for its size, and set against HSE06's band edges", "program": "VASP 6.6.1 for the supercells' structures, with our DFT code for their energies, our DFT code for the band edges and the permittivity, and pydefect 0.10.1 for the correction", "known_error": "Twenty-four acceptors' levels were 0.26 eV from measured ones on average, and mostly too deep; formation energies were 0.5 eV off for Schottky and Frenkel pairs, nearly all in halides, and a like calculation of neutral oxygen vacancies was 0.8 eV off. All those tests but the oxygen vacancies' had VASP's energies for the supercells, and not our DFT code's. The cells weren't relaxed again in our DFT code, which would usually change the energies only slightly. A capture's relaxation and emission peak are more sensitive to that."}, "notes": ["The remaining notes are on the crystal's structure and ground state.", "The gap in r²SCAN is typically 20 to 30% too narrow, by our tests."], "caution": "Some of these results are doubtful; see the notes after them.", "structure": {"cell": {"a": 8.191}, "sites": [["Ba", "8c", 0.25, 0.25, 0.25], ["Zr", "4a", 0, 0, 0], ["Ti", "4b", 0.5, 0.5, 0.5], ["O", "24e", 0.2573, 0, 0]], "relaxed_in": "r²SCAN", "starting_structure": "a calculated one from the Open Quantum Materials Database"}, "values": {"host_band_gap_eV": 3.87, "stable_charges": null, "transition_levels": [{"charges": "+3/+2", "above_valence_band_eV": 1.24, "below_conduction_band_eV": 2.62}, {"charges": "+2/+1", "above_valence_band_eV": null, "below_conduction_band_eV": null}, {"charges": "+1/0", "above_valence_band_eV": null, "below_conduction_band_eV": null}, {"charges": "0/-1", "above_valence_band_eV": 1.67, "below_conduction_band_eV": 2.2}], "formation_energy_with_fermi_level_at_valence_band_top_eV": {"+3": -2.02, "+2": -0.78, "+1": null, "0": 2.31, "-1": 3.98}, "formation_energy_with_fermi_level_in_mid_gap_eV": 2.05, "growth_for_these_energies": {"favours_the_defect": "most", "chemical_potentials_from_elements_at_0_K_eV": {"N": -1.03, "O": -4.11}, "in_equilibrium_with": ["N₂ gas at 1000 K and 1 bar", "solid BaZrO₃ from the Materials Project", "solid TiN from the Materials Project", "solid Ba₂TiO₄ from the Materials Project"]}, "unpaired_electrons": {"+3": 2, "+2": 1, "+1": 0, "0": 1, "-1": 0}, "capture_of_a_carrier": {"charge_before": 0, "captures": "electron", "zero_phonon_line_eV": 2.2, "relaxation_energy_eV": null, "mean_phonon_energy_meV": null, "huang_rhys_factor": null, "classical_barrier_to_nonradiative_capture_eV": null, "emission_peak_if_radiative_eV": null, "emission_width_at_300_K_eV": null}}, "ground_state": {"method": "r²SCAN", "program": "our DFT code", "energy_above_hull_meV_per_atom": 1, "magnetic_order": "none"}, "notes_on_the_results": {"notes": ["Charges from +3 to −1 were calculated, in a supercell of 60 atoms whose images lie 10.0 Å apart. There, at one mean-value k-point, away from Γ, VASP relaxed 16 defect structures with PBEsol, and then, with r²SCAN, the best at each charge that the defect held. A relaxation stops, often at its first step in the second functional, once it is predicted to gain under 4 meV more in the first or 8 meV in the second, and that gain is counted. One that runs out of steps may have up to 50 meV left. The size correction (after Kumagai and Oba) uses a static permittivity of 130.", "Aligned by the mean electrostatic potential, HSE06's valence-band top lies 0.72 eV below r²SCAN's, and its conduction-band bottom 0.39 eV above r²SCAN's, whose gap is 2.76 eV with the supercell's settings. Unless it is said below, a deep level stays put while those edges move, so its depth changes by that edge's shift.", "The formation energies and levels are from single points in our DFT code with r²SCAN, at the same k-point, on the structures that VASP relaxed: the perfect cell's and the defect's at charges of +3, +2, +1, 0 and −1. The elements' energies are our DFT code's too, as the chemical potentials are. The structures, the spins, the orbitals that decide which states count and the relaxation that follows a capture are VASP's. So are r²SCAN's own gap and band edges above.", "At a charge of −1, it has 1 Ti at 1.85 Å, 1 Zr at 2.09 Å and 4 Ba at 2.90 Å, where O had 1 Ti at 1.99 Å, 1 Zr at 2.11 Å and 4 Ba at 2.90 Å. At a charge of 0, with one unpaired electron and 65% of the atoms' spin on one N, it has 1 Ti at 2.00 Å, 1 Zr at 2.19 Å and 4 Ba at 2.92 Å, where O had 1 Ti at 1.99 Å, 1 Zr at 2.11 Å and 4 Ba at 2.90 Å. At a charge of +2, with one unpaired electron and 59% of the atoms' spin on one N, it has 1 O at 1.37 Å, 1 Ti at 2.06 Å and 2 Ba at 2.86 Å, where O had 1 Ti at 1.99 Å, 1 Zr at 2.11 Å and 4 Ba at 2.90 Å (of which 2 Ba are now 3.20 Å away and 1 Zr is now 2.40 Å away), and lies 0.4 Å off the site, and one O atom has moved 1.1 Å towards the defect's site. At a charge of +3, with two unpaired electrons and 80% of the atoms' spin on one N and one O, it has 1 O at 1.28 Å and 2 Ba at 2.86 Å, where O had 1 Ti at 1.99 Å, 1 Zr at 2.11 Å and 4 Ba at 2.90 Å (of which 2 Ba are now 3.26 to 3.29 Å away, 1 Zr is now 2.40 Å away and 1 Ti is now 2.25 Å away), and lies 0.5 Å off the site, and one O atom has moved 1.2 Å towards the defect's site.", "At a charge of 0 the defect can capture an electron from the conduction-band bottom, which frees 2.20 eV. The energy that the atoms then give to phonons is too sensitive to the small forces that were left on the initial structure, so it isn't given, and nor is what follows from it. Any error in HSE06's gap passes into these energies.", "The closed shell at a charge of +1 came out unstable beside a stable open one, from whose structure it wasn't started. So a lower form or spin of it may have been missed, and its energy and levels aren't settled.", "These numbers aren't settled, and are only for information. The charges that came out stable are +3, +2, 0 and −1. With the Fermi level at the valence-band top, the formation energy came out at 1.12 eV at a charge of +1. Counted from the valence-band top, the runs put the level (+2/0) at 1.54 eV.", "N₂ and O₂ are taken as no richer than at 1000 K and 1 bar, and all else is at 0 K. With the Fermi level less than 0.67 eV above the valence-band top its energy is below zero, so it would form until it had pushed the Fermi level back.", "Its structure at a charge of +1 isn't described here, and may differ by bonds that are broken or made. No charge more positive than +3 was calculated, though it may reach one, so a level may be missing, and the formation energy too high. Each charge's spin was chosen in PBEsol, at a k-point that splits degenerate levels, so a higher one may be the true one. Only the nearest neighbours are listed, so longer bonds may be left out. In such a compound of Ti, HSE06's gap may be too wide as well as too narrow, and the levels' depths err with it. The edges' error also passes into the formation energies of charged states, and of those with a shallow or localised carrier."]}, "run_times": {"this_property": ["Our DFT code, r²SCAN single point, 7 runs: from 6 s (10 atoms, 4×4×4 k-mesh) to 79 s (60 atoms, 1 k-point, spin-polarised) on 4 vCPUs, summing to 5.9 min.", "Our DFT code, HSE06 single point (10 atoms, 4×4×4 k-mesh): 10 s on 16 vCPUs (AMD EPYC).", "Our DFT code, r²SCAN single point with band energies (10 atoms, 5×5×5 k-mesh, bands at 4 k-points): 5 s on 4 vCPUs (AMD EPYC).", "Our DFT code, r²SCAN DFPT Γ-point phonons, permittivity and Born charges with their ground state (10 atoms, 5×5×5 k-mesh, further k-points of its own for the field's response): 14 s on 16 vCPUs (AMD EPYC).", "pydefect, finite-size charge corrections, 19 runs: 2 to 3 s each on 4 vCPUs (Intel Xeon), summing to 43 s.", "Its runs, timed or not, include those on the perfect crystal, and any on an element, but not those behind its hull of competing phases."]}}